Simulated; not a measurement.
{"formula": "Sr7CaPd2O12", "space_group": "R32", "property": "relaxed structure and formation energy", "method": {"name": "r²SCAN", "program": "dft", "known_error": "On oxides and halides in our tests, it missed measured formation enthalpies by 0.07 eV per atom and volumes by 1% on average. Its competing phases and elements may have used any of our builds. Put on one zero, their energies agreed within 0.13 meV per atom in nine of ten, but about one magnetic run in fifty ended in another state."}, "notes": ["A learned potential took the relaxation's first steps, and DFT finished it. No distortion of lower symmetry was looked for, except any that an order of spins or orbitals brings, so the crystal may be unstable against one.", "The hull is built from a list of measured and predicted phases of these elements, in the same method. Most of those were relaxed by a learned potential and then loosely by DFT, which in a few left the potential's cell as it was.", "In our tests the cohesive energies of 22 transition metals missed by 0.4 eV per atom on average, and a compound carries its elements' errors in proportion.", "A label such as Sr1 counts that element's sites, in the structure's order.", "Our list of phases has no other structure of this formula, so none was compared.", "In our tests on compounds of Rh, Ir, Pd, Pt or Au with oxygen or a halogen, the gap in r²SCAN was typically 30 to 50% narrower than HSE06's, which may itself be too wide."], "structure": {"cell": {"a": 9.721, "c": 11.686}, "sites": [["Sr", "3a", 0, 0, 0], ["Sr", "9d", 0.3686, 0, 0], ["Sr", "9e", 0.6336, 0, 0.5], ["Ca", "3b", 0, 0, 0.5], ["Pd", "6c", 0, 0, 0.2536], ["O", "18f", 0.0255, 0.1833, 0.1518], ["O", "18f", 0.0254, 0.8445, 0.643]], "relaxed_in": "r²SCAN", "before_relaxation": {"source": "a guess, made by putting other elements into another crystal's structure, and relaxing or resizing it with learned potentials", "space_group": "R32", "cell": {"a": 9.724, "c": 11.68}, "sites": [["Sr", "3a", 0, 0, 0], ["Sr", "9d", 0.3682, 0, 0], ["Sr", "9e", 0.6341, 0, 0.5], ["Ca", "3b", 0, 0, 0.5], ["Pd", "6c", 0, 0, 0.2536], ["O", "18f", 0.0252, 0.183, 0.1518], ["O", "18f", 0.0252, 0.8446, 0.6432]]}}, "values": {"formation_energy_eV_per_atom": -2.477, "energy_above_hull_meV_per_atom": 0, "cohesive_energy_eV_per_atom": 5.07, "band_gap_eV": 2.11, "gap_is_direct": true, "least_direct_gap_eV": 2.11, "density_g_per_cm3": 5.51, "volume_Å3_per_atom": 14.49, "magnetic_order": "none", "dimensions_of_bonding": 3, "is_polar": false, "nearest_neighbours_Å": {"Pd–O": 2.04, "Ca–O": 2.35, "Sr–O": 2.44}, "neighbours": {"Sr1": "6 O at 2.44 Å [distorted SrO₆ trigonal prism]", "Sr2 and Sr3": "8 O at 2.55 to 2.75 Å", "Ca": "6 O at 2.35 Å [distorted CaO₆ trigonal prism]", "Pd": "6 O (3 at 2.04 and 3 at 2.05 Å) [PdO₆ octahedron]", "O1": "1 Pd at 2.05 Å and 5 Sr at 2.44 to 2.75 Å", "O2": "1 Pd at 2.04 Å, 1 Ca at 2.35 Å and 4 Sr at 2.56 to 2.74 Å"}, "shortest_distances_of_other_pairs_Å": {"Ca–Pd": 2.88, "Sr–Pd": 2.96, "Sr–Ca": 3.56, "Sr–Sr": 3.58}, "lowest_mixture_of_other_formulas": [{"formula": "Sr4PdO6", "space_group": "R-3c", "share_of_atoms": 0.875, "formation_energy_eV_per_atom": -2.442, "structure_is_from": "the Materials Project"}, {"formula": "Ca4PdO6", "space_group": "R-3c", "share_of_atoms": 0.125, "formation_energy_eV_per_atom": -2.54, "structure_is_from": "the Materials Project"}], "energy_above_that_mixture_meV_per_atom": -23}, "notes_on_the_results": {"notes": ["Through its 6 O, Sr1 shares faces with 2 Pd, edges with 9 Sr, and corners with 6 Sr (Sr–O–Sr 170°). Through its 8 O, Sr2 shares faces with 4 Sr and 2 Pd, edges with 5 Sr and 2 Ca, and corners with 6 Sr and 2 Pd. Through its 8 O, Sr3 shares faces with 4 Sr and 2 Pd, edges with 6 Sr and 1 Ca, and corners with 4 Sr, 2 Ca and 2 Pd. Through its 6 O, Ca shares faces with 2 Pd, edges with 9 Sr, and corners with 6 Sr. Through its 6 O, Pd shares faces with 7 Sr and 1 Ca, and corners with 6 Sr.", "The formation energy is relative to fcc Sr (ferromagnetic in r²SCAN, unlike the real metal; the moments lower that metal by about 8 meV per Sr atom), fcc Ca, fcc Pd (ferromagnetic in r²SCAN, unlike the real metal; the moments lower that metal by about 10 meV per Pd atom) and O₂ molecules.", "The relaxed crystal is itself among the listed phases, one built by analogy with a form of Sr₇CaIr₂O₁₂.", "No moments survive from a start with parallel spins.", "The band gap is direct, at Γ."]}, "run_times": {"relaxation_and_ground_state": ["The learned potential PET-MAD, first guess at the structure, which DFT may not use (22 atoms): 11 s on 4 vCPUs (Intel Xeon).", "r²SCAN single point, 2 runs (22 atoms): 25 s (32 k-points, spin-polarised) and 31 s (128 k-points) on 4 vCPUs (AMD EPYC).", "r²SCAN relaxation (22 atoms, 32 k-points, 4 steps): 19 s on 4 vCPUs (AMD EPYC).", "r²SCAN single point with band energies (22 atoms, 32 k-points, bands at 42 k-points): 16 s on 16 vCPUs (AMD EPYC).", "r²SCAN single point with band energies (22 atoms, 32 k-points, bands at 11 k-points): 20 s on 4 vCPUs (AMD EPYC).", "Together these used 11 vCPU-minutes."]}}